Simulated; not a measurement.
{"formula": "Li3Al2", "space_group": "R-3m", "property": "orbital make-up of the electronic states", "method": {"name": "r²SCAN, with Löwdin's projections of the states", "program": "our DFT code", "known_error": "In our tests on 61 crystals, our DFT code and VASP agreed within 0.05 eV on a centre and 1 point on a share nine times in ten, but another choice of orbitals often changes a share by 10 to 60% of itself, and typically moves a centre by 0.1 eV, or by 0.3 for an early metal's d and 0.7 for a metal's p."}, "notes": ["Our DFT code projects the states on free atoms' orbitals, made orthogonal by Löwdin's method, and our own script averages over energy, so counts and shares are approximate.", "A shell's centre is the mean energy of the middle 80% of its filled states, over all its element's atoms, and its marks are the means around their 10% and 90% points. Its count includes its share of the bonds, so a formally empty shell has one too.", "Energies are from the Fermi level, and states are counted down to −17 eV. A shell may have gaps between its marks, so its centre is a mean and needn't be a level. Weight in a distant band can pull a mark far out, and the centre too.", "Densities of states are of both spins, and are converged to about 5%, except beside narrow peaks and in dips. Those at the Fermi level are averaged over about 0.1 eV, so beside a steep edge they take in its tail.", "The rest of the states lies in shells that aren't named, such as most elements' outer s, or in no orbital, as between the atoms. Most metals' empty p shells aren't projected on, so their neighbours' counts and shares take in part of that weight."], "structure": {"cell": {"a": 4.45, "c": 14.153}, "sites": [["Li", "3a", 0, 0, 0], ["Li", "6c", 0, 0, 0.4032], ["Al", "6c", 0, 0, 0.1961]], "relaxed_in": "r²SCAN", "starting_structure": "a calculated one from the Materials Project"}, "values": {"filled_shells": {"Al 3p": {"electrons_per_atom": 2.8, "centre_eV": -2.36, "lower_mark_eV": -5.5, "upper_mark_eV": -0.6}}, "states_at_the_fermi_level_per_eV_per_atom": 0.19, "mean_states_per_eV_per_atom_in_ranges_from_the_fermi_level": {"−1.5 to 0 eV": 0.28, "−0.3 to 0 eV": 0.21, "0 to 0.3 eV": 0.17, "0 to 1.5 eV": 0.18}, "shares_at_the_fermi_level_percent": {"Al 3p": 76, "the rest": 24}, "states_at_the_fermi_level_per_eV_per_atom_of_its_element": {"Al 3p": 0.36}}, "ground_state": {"method": "r²SCAN", "program": "our DFT code", "energy_above_hull_meV_per_atom": 0, "magnetic_order": "none"}, "notes_on_the_results": {"notes": ["Within 1.5 eV of the Fermi level the density of states, per eV and atom and averaged over about 0.1 eV, is highest (0.42) at the lower end of that range. Within 1.5 eV of the Fermi level it is lowest (0.11) at +0.70 eV."]}, "run_times": {"this_property": ["Our DFT code, r²SCAN single point with density of states (5 atoms, 10×10×10 k-mesh, 18×18×18 k-mesh for the density of states): 5 s on 16 vCPUs (AMD EPYC)."]}}